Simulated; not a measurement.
{"formula": "La2PdGa7", "space_group": "P4mm", "property": "surface energy and work function", "of": {"face": "(1 0 0)", "terminations": ["LaPdGa3, with LaGa4 at 2.19 Å beneath it as cut", "LaGa4, with LaPdGa3 at 2.19 Å beneath it as cut"]}, "method": {"name": "r²SCAN on a slab", "program": "dft", "known_error": "In our r²SCAN tests, work functions were 0.2 eV too low on average and up to 0.7 (37 faces of 16 crystals), and five elements' mean surface energies within 21% of measurement; compounds' are untested."}, "notes": ["The surface stress is rough: in our test on one face of a metal, it went from 0.8 to 1.9 N/m with the mesh and the thickness.", "The cut breaks 21.8 La–Ga (3.27 to 3.52 Å), 15.2 Ga–Ga (2.58 to 3.10 Å), 4.4 La–Pd (3.41 Å) and 2.2 Pd–Ga (2.50 Å) bonds per nm², for the two new faces together.", "The slab's two sides differ, so its energy and stress are their means, and any pair of numbers is in the order of the terminations.", "The slab is bare and stoichiometric. A learned potential (PET-OMat) chose its cut and starting positions, from which r²SCAN relaxed it, with its middle held. A reconstruction may have been missed, and no other thickness was tried."], "structure": {"cell": {"a": 4.384, "c": 10.483}, "sites": [["La", "1a", 0, 0, 0], ["La", "1b", 0.5, 0.5, 0.4941], ["Pd", "1a", 0, 0, 0.3579], ["Ga", "1a", 0, 0, 0.5933], ["Ga", "1b", 0.5, 0.5, 0.1039], ["Ga", "1b", 0.5, 0.5, 0.8674], ["Ga", "2c", 0.5, 0, 0.2438], ["Ga", "2c", 0.5, 0, 0.7372]], "relaxed_in": "r²SCAN", "starting_structure": "a guess, made by putting other elements into another crystal's structure, and relaxing or resizing it with learned potentials", "slab": {"atoms": 30, "thickness_A": 13.2, "surface_cell": {"a": 4.38, "b": 10.48, "gamma": 90.0}}}, "values": {"mean_surface_energy_J_per_m2": 0.97, "work_function_eV": [4.0, 3.94], "mean_tensile_surface_stress_averaged_over_directions_N_per_m": 2.2, "outer_atoms_move_out_from_slab_middle_A": [{"La": -0.16, "Pd": -0.05, "Ga": {"least": 0.07, "greatest": 0.22}}, {"La": -0.13, "Ga": 0.09}]}, "ground_state": {"method": "r²SCAN", "program": "dft", "energy_above_hull_meV_per_atom": 0, "magnetic_order": "none"}, "run_times": {"this_property": ["The learned potential PET-OMat, first guess at the structure, which DFT may not use (10 atoms): 9 s on 4 vCPUs (Intel Xeon).", "The learned potential PET-OMat, screening and relaxations of candidate slabs, 3 runs (at most 112 atoms): from 28 s (1 face) to 4.0 min (12 faces) on 16 vCPUs, summing to 5.0 min.", "r²SCAN relaxation in a fixed cell, 4 runs (cell with vacuum): from 9 s (10 atoms, 81 k-points, 6 steps) to 62 s (30 atoms, 36 k-points, 5 steps) on 16 vCPUs (AMD EPYC), summing to 2.4 min.", "r²SCAN single point, 7 runs: from 11 s (10 atoms, 1,183 k-points) to 2.1 min (30 atoms, 78 k-points, cell with vacuum) on 16 vCPUs, summing to 6.0 min.", "r²SCAN single point (10 atoms, 169 k-points, cell with vacuum): 66 s on 4 vCPUs (Intel Xeon).", "Together these used 3.6 vCPU-hours.", "These runs were for 4 cuts of its faces together."]}}